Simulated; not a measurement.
{"formula": "Ca6N3I2Cl", "space_group": "P-3m1", "property": "refractive index and optical absorption", "method": {"name": "r²SCAN by independent particles, moved to HSE06's gap, without excitons, local fields, phonons or spin–orbit coupling", "program": "dft", "known_error": "In our tests on 54 crystals with direct gaps over 1.2 eV, it missed the refractive index measured below the gap by 3% on average, while Abbe numbers were about a quarter too high, and absorption near the edge was often only half the measured."}, "notes": ["If p, d or f levels of I form a band edge, spin–orbit coupling mixes them, which can brighten a weak or forbidden transition, though not one that parity forbids.", "The onsets share the error of HSE06's gap. In our tests on 150 semiconductors to which it gave 1 to 4 eV, HSE06 missed the measured gap by 0.3 eV on average, and was up to about 1 eV too narrow in ionic ones.", "The remaining notes are on the crystal's structure and ground state.", "The gap in r²SCAN is typically 20 to 30% too narrow, by our tests.", "With spin–orbit coupling a gap in r²SCAN is usually too narrow, so it needn't be nearer the real one than the gap without."], "caution": "Some of these results are doubtful; see the notes after them.", "values": {"refractive_index_at_long_wavelengths": 2.17, "electronic_permittivity": 4.7, "refractive_index_at_589_nm": 2.27, "refractive_index_at_589_nm_by_polarisation": {"across c": 2.25, "along c": 2.3}, "birefringence_at_long_wavelengths": 0.04, "birefringence_at_589_nm": 0.045, "abbe_number": 15, "onset_of_direct_absorption_at_1_per_μm_eV": 3.5, "onset_above_band_gap_eV": 0.15, "onset_of_direct_absorption_at_10_per_μm_eV": 3.9, "direct_absorption_at_589_nm_per_μm": 0, "efficiency_of_an_ideal_solar_cell_0.5_μm_thick_by_direct_absorption_percent": 1.2}, "structure": {"cell": {"a": 3.757, "c": 21.087}, "sites": [["Ca", "2c", 0, 0, 0.2895], ["Ca", "2d", "1/3", "2/3", 0.0569], ["Ca", "2d", "1/3", "2/3", 0.5965], ["N", "1a", 0, 0, 0], ["N", "2d", "1/3", "2/3", 0.3466], ["I", "2d", "1/3", "2/3", 0.8268], ["Cl", "1b", 0, 0, 0.5]], "relaxed_in": "r²SCAN", "starting_structure": "a calculated one, made by putting other elements into a structure from the Materials Project or the Crystallography Open Database and relaxing it with the learned potential PET-OMat"}, "ground_state": {"method": "r²SCAN", "program": "dft", "energy_above_hull_meV_per_atom": 9, "magnetic_order": "none"}, "notes_on_the_results": {"notes": ["Every transition is moved up by 0.71 eV, which makes the least direct gap 3.49 eV, as in HSE06. The band gap in HSE06 is 3.35 eV, and without phonons nothing is absorbed between the two.", "The transition across r²SCAN's least direct gap, at M, is weak: its Kane energy 2|p|²/m is 0.95 eV, as a mean over polarisations (1.1 across c and 0.73 along c). That is summed over the 4 transitions within about 0.03 eV of the lowest. The first transition at that point whose mean Kane energy is 1 eV or more lies 0.97 eV higher.", "The polarisations' onsets lie close together: their spread, from where one reaches 1 per μm to where all do, is 0.03 eV.", "Up to 10 eV, the mean ε₂, smoothed by 0.1 eV, has peaks of 5.9 at 4.8 eV and 6.5 at 8.4 eV.", "Spin–orbit coupling, which is left out, narrows the least direct gap by 0.23 eV, and may move the onsets by as much."]}, "run_times": {"this_property": ["HSE06 single point with band energies (12 atoms, 36 k-points, bands at 5 k-points): 18 s on 16 vCPUs (AMD EPYC).", "r²SCAN single point with independent-particle optics (12 atoms, 144 k-points, 137 bands, k·p interpolation between the k-points): 35 s on 4 vCPUs (AMD EPYC).", "r²SCAN single point with independent-particle optics (12 atoms, 144 k-points, 1 k-point for the optics, 53 empty bands): 17 s on 4 vCPUs (AMD EPYC).", "Together these used 8.3 vCPU-minutes."]}}